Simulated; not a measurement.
{"formula": "Pb2SmAl3O8", "space_group": "Pn-3m", "property": "point defect", "of": {"defect": "interstitial H"}, "method": {"name": "r²SCAN supercell at one k-point, searched from several starting structures in PBEsol, corrected for its size, and set against HSE06's band edges", "program": "VASP 6.6.1, with our DFT code for the band edges and the permittivity, and pydefect 0.10.1 for the correction", "known_error": "Hydrogen's levels were 0.07 eV from measured ones on average in eight semiconductors, though in wide gaps it came out deep where a shallow state is also seen; formation energies were 0.5 eV off for Schottky and Frenkel pairs, nearly all in halides, and a like calculation of neutral oxygen vacancies was 0.8 eV off."}, "notes": ["Only its likeliest places were calculated, so a lower one may have been missed. Only the nearest neighbours are listed, so longer bonds may be left out. In such a compound of Pb, HSE06's gap may be too wide as well as too narrow, and the levels' depths err with it. The edges' error also passes into the formation energies of charged states, and of those with a shallow or localised carrier.", "The remaining notes are on the crystal's structure and ground state.", "Sm is calculated as trivalent, with its 4f electrons held in the core, so their moment and levels are left out. Its PAW file is pslibrary's, regenerated with an added f projector that was set by agreement with VASP.", "Sm's empty 4f level may really lie below the conduction band, and narrow the gap.", "The gap in r²SCAN is usually too narrow, unless a real 4f level lies inside it.", "With spin–orbit coupling a gap in r²SCAN is usually too narrow, so it needn't be nearer the real one than the gap without.", "The ground state's values with spin–orbit coupling are our DFT code's without it, plus the changes that VASP finds in r²SCAN, since our DFT code can't add it with our PAW files that hold 4f electrons in the core."], "caution": "Some of these results are doubtful; see the notes after them.", "structure": {"origin_choice": 2, "cell": {"a": 9.506}, "sites": [["Pb", "8e", 0.3832, 0.3832, 0.3832], ["Sm", "4b", 0, 0, 0], ["Al", "12f", 0.5, 0.25, 0.75], ["O", "8e", 0.1404, 0.1404, 0.1404], ["O", "24k", 0.0928, 0.0928, 0.7642]], "relaxed_in": "r²SCAN", "starting_structure": "a measured one from the Crystallography Open Database"}, "values": {"host_band_gap_eV": 4.07, "stable_charges": [1, -1], "further_charges_may_be_stable": true, "transition_levels": [{"charges": "+1/-1", "above_valence_band_eV": 2.89, "below_conduction_band_eV": 1.18}], "formation_energy_with_fermi_level_at_valence_band_top_eV": {"+1": -1.38, "-1": 4.4}, "formation_energy_with_fermi_level_in_mid_gap_eV": 0.65, "growth_for_these_energies": {"favours_the_defect": "most", "chemical_potentials_from_elements_at_0_K_eV": {"H": -0.71}, "in_equilibrium_with": ["H₂ gas at 1000 K and 1 bar"]}}, "ground_state": {"method": "r²SCAN", "program": "our DFT code", "energy_above_hull_meV_per_atom": 18, "magnetic_order_without_4f_moments": "none"}, "notes_on_the_results": {"notes": ["The perfect crystal gains by a distortion that a defect or a carrier set off in another calculation, so it is probably unstable at 0 K, and these numbers are for the undistorted form.", "Charges from +1 to −1 were calculated, in a supercell of 56 atoms whose images lie 9.5 Å apart. There, at one mean-value k-point, away from Γ, VASP relaxed 13 defect structures with PBEsol, and then, with r²SCAN, the best at each charge that the defect held. A relaxation stops, often at its first step in the second functional, once it is predicted to gain under 4 meV more in the first or 8 meV in the second, and that gain is counted. One that runs out of steps may have up to 50 meV left. The size correction (after Kumagai and Oba) uses a static permittivity of 14.6.", "Aligned by the mean electrostatic potential, HSE06's valence-band top lies 0.47 eV below r²SCAN's, and its conduction-band bottom 0.24 eV above r²SCAN's, whose gap is 3.37 eV with the supercell's settings. These values leave out spin–orbit coupling, which narrows the ground state's gap by 0.46 eV. The 4f electrons of Sm are held in the core, so any band edge, level or trapping that they would bring is left out. Unless it is said below, a deep level stays put while those edges move, so its depth changes by that edge's shift.", "The level (+1/−1) takes more than one electron at once, but there the charge 0 lies 0.02 eV higher with its electron self-trapped (and its self-interaction taken out), so near that a negative U isn't shown.", "At a charge of +1, it has 1 O at 1.01 Å, and one O atom has moved 0.8 Å towards it. At a charge of −1, it has 2 Pb at 2.11 to 2.18 Å and 2 O at 2.54 Å.", "The following capture's numbers are only for information, and aren't settled, since one of its two states is never stable. At a charge of 0 the defect can capture a hole from the valence-band top, which frees 2.91 eV. The atoms then move, by 6.0 amu^½ Å in mass-weighted distance, and give 0.88 eV to phonons, so the emission peaks at 2.04 eV. Of that relaxation, 0.38 eV is the correction for the cell's size, mostly for the ions' polarisation beyond it. The motion and its forces are only those within the cell. By the forces that set off that motion, the phonons' mean energy is 46 meV, and so the Huang–Rhys factor is 19. That makes the band 0.47 eV wide at half its height in the cold, and 0.56 eV at 300 K. The two states' parabolas cross 1.2 eV up, which is the classical barrier to capture without light. Any error in HSE06's gap passes into these energies. This capture is at the level (+1/0), 2.91 eV above the valence-band top and 1.16 eV below the conduction-band bottom. That isn't among the levels above, since the state at a charge of 0 misses being stable by 0.02 eV where it comes nearest. In that state the electron traps itself. 61% of its orbital is on one Pb. The Pb's 4 bonds to O, of 2.39 to 2.63 Å, lengthen by between 0.01 and 0.26 Å.", "With the Fermi level at the valence-band top, the formation energy is 1.53 eV at a charge of 0. By these runs that charge is never stable.", "H₂ is taken as no richer than at 1000 K and 1 bar, and all else is at 0 K. Steam and hydrogen's other gaseous compounds are counted only as solids at 0 K, so in a crystal that hydrogen reduces easily the true formation energy is higher. With the Fermi level less than 1.38 eV above the valence-band top its energy is below zero, so it would form until it had pushed the Fermi level back.", "The remaining notes are on the crystal's structure and ground state.", "The ground state's band edges weren't searched for again with spin–orbit coupling, so its gap with that may be too wide."]}, "run_times": {"this_property": ["Our DFT code, r²SCAN single point (56 atoms, 3×3×3 k-mesh): 30 s on 4 vCPUs (Intel Xeon).", "Our DFT code, HSE06 single point with band energies (56 atoms, 2×2×2 k-mesh, bands at 1 k-point): 3.1 min on 32 vCPUs (Intel Xeon).", "Our DFT code, r²SCAN single point with band energies (56 atoms, 3×3×3 k-mesh, bands at 4 k-points): 13 s on 16 vCPUs (Intel Xeon).", "Our DFT code, r²SCAN DFPT Γ-point phonons, permittivity and Born charges with their ground state (56 atoms, 3×3×3 k-mesh): 25 min on 16 vCPUs (AMD EPYC).", "pydefect, finite-size charge corrections, 18 runs: 2 to 4 s each on 4 vCPUs (AMD EPYC), summing to 42 s.", "Its runs, timed or not, include those on the perfect crystal, and any on an element, but not those behind its hull of competing phases."]}}